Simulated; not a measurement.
{"formula": "Na", "space_group": "Im-3m", "property": "the elastic constants, and the bulk, shear and Young's moduli", "method": {"name": "small strains, starting from the crystal as relaxed in vdW-DF2", "program": "VASP 6.6.1", "run_in": "vdW-DF2", "as_run": ["VASP strained the relaxed crystal, in vdW-DF2."], "in_general": "The cell is strained slightly along each independent direction, its atoms are relaxed, and the elastic constants are read from the stresses, in the ground state's own method and magnetic order. The moduli are Hill's means for a dense polycrystal at 0 K. They say how a perfect crystal gives at first, and nothing of when it yields or breaks. Our DFT code, VASP or ABINIT gives the forces and stresses, and our own scripts fit the constants to them. Outside our DFT code they also relax the atoms, and they correct VASP's stress for its cutoff."}, "notes": ["VASP strained the relaxed crystal, in vdW-DF2."], "caution": "Some of these results are doubtful; see the notes after them.", "structure": {"cell": {"a": 4.14}, "sites": [["Na", "2a", 0, 0, 0]], "relaxed_in": "vdW-DF2", "starting_structure": "a measured one from the Crystallography Open Database"}, "values": {"bulk_modulus_in_GPa": 8, "shear_modulus_in_GPa": 3, "Young's_modulus_in_GPa": 7}, "notes_on_the_results": {"notes": ["Elastic constants in GPa (atoms relaxed under strains of about 2%): C₁₁ = 9.0, C₁₂ = 7.8, C₄₄ = 6.1.", "A polycrystal, by Hill's mean: bulk modulus 8.2 GPa, shear modulus 2.6 GPa, Young's modulus 7.2 GPa, Poisson's ratio 0.35. The crystal is so anisotropic that the mean is only a rough guide, since Reuss's and Voigt's bounds put the shear modulus between 1.4 and 3.9 GPa."]}, "run_times": {"this_calculation": ["The learned potential PET-OMat, finite-difference Hessian to precondition DFT's relaxation, 2 runs (1 atom): 1 s each on 4 vCPUs (Intel Xeon).", "VASP, vdW-DF2 relaxation in a fixed cell for the elastic constants, 2 runs (1 atom, 23×23×23 k-mesh, 1 step): 35 to 50 s each on 16 vCPUs (AMD EPYC).", "Together these used 23 vCPU-minutes."]}}